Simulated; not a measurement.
{"formula": "Cu7Zn5", "space_group": "Cm", "property": "orbital make-up of the electronic states", "method": {"name": "r²SCAN, with Löwdin's projections of the states", "program": "our DFT code", "known_error": "In our tests on 61 crystals, our DFT code and VASP agreed within 0.05 eV on a centre and 1 point on a share nine times in ten, but another choice of orbitals often changes a share by 10 to 60% of itself, and typically moves a centre by 0.1 eV, or by 0.3 for an early metal's d and 0.7 for a metal's p."}, "notes": ["Our DFT code projects the states on free atoms' orbitals, made orthogonal by Löwdin's method, and our own script averages over energy, so counts and shares are approximate.", "A shell's centre is the mean energy of the middle 80% of its filled states, over all its element's atoms, and its marks are the means around their 10% and 90% points. Its count includes its share of the bonds, so a formally empty shell has one too.", "In our tests against measurement (in arXiv:1505.05245 and arXiv:2007.11150), r²SCAN put the d states of Zn and Cd 1.6 to 3.2 eV too high.", "Energies are from the Fermi level, and states are counted down to −12 eV, or −17 for Zn 3d. A shell may have gaps between its marks, so its centre is a mean and needn't be a level. Weight in a distant band can pull a mark far out, and the centre too.", "Densities of states are of both spins, and are converged to about 5%, except beside narrow peaks and in dips. Those at the Fermi level are averaged over about 0.1 eV, so beside a steep edge they take in its tail."], "caution": "Some of these results are doubtful; see the notes after them.", "structure": {"cell": {"a": 10.923, "b": 3.707, "c": 8.171, "beta": 116.66}, "sites": [["Cu", "2a", 0, 0, 0], ["Cu", "2a", 0.0832, 0, 0.7487], ["Cu", "2a", 0.1692, 0, 0.5003], ["Cu", "2a", 0.2523, 0, 0.2526], ["Cu", "2a", 0.4165, 0, 0.7472], ["Cu", "2a", 0.5003, 0, 0.5048], ["Cu", "2a", 0.8379, 0, 0.5041], ["Zn", "2a", 0.3354, 0, 0.9986], ["Zn", "2a", 0.5912, 0, 0.2597], ["Zn", "2a", 0.6605, 0, 0.9952], ["Zn", "2a", 0.7498, 0, 0.7396], ["Zn", "2a", 0.9195, 0, 0.2617]], "relaxed_in": "r²SCAN", "starting_structure": "a calculated one from the Alexandria database"}, "values": {"filled_shells": {"Cu 3d": {"electrons_per_atom": 9.8, "centre_eV": -3.26, "lower_mark_eV": -4.5, "upper_mark_eV": -2.2}, "Zn 3d": {"electrons_per_atom": 10.0, "centre_eV": -7.86, "lower_mark_eV": -8.4, "upper_mark_eV": -7.2}}, "states_at_the_fermi_level_per_eV_per_atom": 0.27, "mean_states_per_eV_per_atom_in_ranges_from_the_fermi_level": {"−1.5 to 0 eV": 0.3, "−0.3 to 0 eV": 0.27, "0 to 0.3 eV": 0.26, "0 to 1.5 eV": 0.23}, "shares_at_the_fermi_level_percent": {"Cu 3d": 18, "Zn 3d": 1, "the rest": 81}, "states_at_the_fermi_level_per_eV_per_atom_of_its_element": {"Cu 3d": 0.082, "Zn 3d": 0.007}}, "ground_state": {"method": "r²SCAN", "program": "our DFT code", "energy_above_hull_meV_per_atom": 26, "magnetic_order": "none"}, "notes_on_the_results": {"notes": ["Within 1.5 eV of the Fermi level the density of states, per eV and atom and averaged over about 0.1 eV, is highest (0.39) at the lower end of that range. Within 1.5 eV of the Fermi level it is lowest (0.19) at the upper end of that range.", "The rest of the states lies in shells that aren't named, such as most elements' outer s, or in no orbital, as between the atoms. At the Fermi level it is so large that the named shells are a poor description. Most metals' empty p shells aren't projected on, so their neighbours' counts and shares take in part of that weight.", "The remaining notes are on the crystal's structure and ground state.", "Another structure of this formula, one from Alexandria in space group C2/m, lies 8 meV per atom below the crystal."]}, "run_times": {"this_property": ["Our DFT code, r²SCAN single point with density of states (12 atoms, 11×11×11 k-mesh, 20×20×20 k-mesh for the density of states): 9.9 min on 16 vCPUs (Intel Xeon)."]}}